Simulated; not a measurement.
{"material": "amorphous In₅₀Sn₂₈Al₁₆Zn₆ oxide", "nominal_atomic_percent": {"Al": 6.13, "In": 19.16, "O": 61.69, "Sn": 10.73, "Zn": 2.3}, "how_its_cells_were_made": "The learned potential PET-MAD-S 1.6 cooled 6 melts of about 102 atoms (starting temperature 3400 to 3900 K) at 75 to 86 K/ps, with its pressure corrected to DFT's, to 45% of their starting temperature, and then to 300 K in a few ps. VASP, in r²SCAN+rVV10 without spin, then relaxed each glass's atoms and volume at 0 K. Springs kept the hot anions from pairing. So fast a quench leaves more disorder than a real glass has, and the composition may really crystallise or unmix.", "cells": 6, "density": {"method": "The volume that VASP's r²SCAN+rVV10 gave after the learned potential's quench.", "known_error": "It was 4% from the measured density (root mean square) in 45 oxide glasses and dense films.", "g_per_cm3": 6.21}, "thermal_conductivity": {"method": "Calculated by the harmonic theory of Allen and Feldman, in r²SCAN+rVV10 without spin, by our plane-wave PAW DFT code. That relaxed each cell's atoms again at its volume, to 0.003 eV/Å, and found its force constants by perturbation theory, at 500 eV and Γ. They were interpolated to 4×4×4 wavevectors, with the long-ranged forces of the Born charges. A mode's diffusivity sums its couplings to the others by the heat flux, and we gave that sum's delta function a Gaussian's standard deviation of 1 to 1.1 meV, which is four spacings of the lower half of the modes. The modes have Bose–Einstein statistics, and the structure is frozen at every temperature. Anharmonicity, the long free paths of sound waves, any electrons' heat and a film's interfaces are left out.", "known_error": "It usually reads low, and it failed its check on films. For about 55 bulk oxide glasses at room temperature, it gave a median 0.8 of the measured value, and 0.65 to 1.1 for eight in ten. About a quarter of those were measured as diffusivities, which we multiplied by our own heat capacities. For 19 oxide and nitride films the median was 0.8 too, but that range was 0.5 to 1.6, and it predicted the changes between one laboratory's films no better than assuming none. In–Zn and In–Ga–Zn oxides read 0.45 to 0.75, and no oxide of Hf or Zr could be checked. Other temperatures are nearly unchecked, and the cold values can be much lower still, as Si₃N₄'s was at 100 K.", "numerical_tests": "In tests on three to fourteen oxide cells each, other k-points, a higher cutoff or HSE06 moved the value at 300 K by under 2%. Twice the atoms moved Al₂O₃'s by 2%, and SiO₂'s by −1 ± 8%. VASP's force constants, with our own sum, agreed within 3% in two cells.", "cautions": ["Some of these results are doubtful; see the notes after them."], "at_300_k_w_per_m_k": 0.776, "its_standard_error_over_the_cells": 0.01, "by_cell_at_300_k_w_per_m_k": {"1": 0.834, "2": 0.746, "3": 0.753, "4": 0.802, "5": 0.768, "6": 0.751}, "thermal_diffusivity_at_300_k_mm2_per_s": 0.315, "by_temperature_w_per_m_k": {"100 K": 0.424, "150 K": 0.562, "200 K": 0.66, "250 K": 0.728, "300 K": 0.776, "400 K": 0.834, "500 K": 0.866, "600 K": 0.885}, "notes_on_the_results": {"cautions": ["In cell 5, the Bragg reflections are near or over our limit for a glass, so there may be some crystalline order.", "In cell 1, some interpolated modes away from Γ are imaginary, and are left out."]}}, "minimum_thermal_conductivity": {"method": "Cahill and Pohl's formula, for comparison, with the speeds of sound from Voigt's averages of VASP's r²SCAN+rVV10 elastic constants. For those a learned potential proposed how the ions follow a strain.", "known_error": "For about 75 oxides and nitrides, the value at 300 K was a median 1.0 times the measured one, and 0.7 to 1.6 for eight in ten. Such cells' Young's moduli average about a fifth under the measured ones, so the speeds are probably a tenth low.", "longitudinal_and_transverse_speeds_km_per_s": [5.04, 2.61], "at_300_k_w_per_m_k": 0.93, "at_high_temperature_w_per_m_k": 1.0}, "thermodynamics": {"method": "Our harmonic sums over the same r²SCAN+rVV10 modes of our DFT code, at constant volume.", "known_error": "They weren't checked against measurements. They leave out anharmonicity, expansion, the glass transition and the configurational entropy.", "heat_capacity_j_per_g_k": {"100 K": 0.169, "150 K": 0.25, "200 K": 0.313, "250 K": 0.361, "300 K": 0.396, "400 K": 0.441, "500 K": 0.466, "600 K": 0.482}, "vibrational_entropy_at_300_k_j_per_k_and_mole_of_atoms": 20.4, "zero_point_energy_mev_per_atom": 67.2}, "vibrations": {"method": "Our sums over the same harmonic r²SCAN+rVV10 modes and Allen–Feldman diffusivities of our DFT code, with the cells pooled. A participation ratio is 1 where all atoms share a mode's energy equally.", "known_error": "They weren't checked against measurements. In four cells of various glasses, VASP's wavenumbers agreed within about 5 cm⁻¹ (root mean square). So small a cell describes the lowest band poorly, and overstates a localised mode's participation ratio.", "columns": ["per cent of the modes", "their mean diffusivity in mm²/s", "per cent of the conductivity at 300 K", "their mean participation ratio at Γ", "per cent of the infrared intensity at Γ, by the Born charges of every cell"], "by_wavenumber_per_cm": {"0 to 50": [1.8, 0.856, 6.6, 0.15, 0.3], "50 to 100": [8.2, 0.482, 16.3, 0.25, 1.2], "100 to 150": [10.5, 0.421, 17.9, 0.29, 2.0], "150 to 200": [9.2, 0.382, 13.9, 0.36, 3.5], "200 to 250": [8.5, 0.294, 9.5, 0.38, 5.8], "250 to 300": [7.3, 0.231, 6.1, 0.37, 8.0], "300 to 350": [6.4, 0.216, 4.7, 0.3, 8.2], "350 to 400": [6.4, 0.227, 4.7, 0.3, 8.9], "400 to 450": [6.5, 0.24, 4.7, 0.29, 11.2], "450 to 500": [6.4, 0.252, 4.4, 0.28, 12.8], "500 to 550": [6.0, 0.255, 3.8, 0.27, 9.5], "550 to 600": [5.9, 0.225, 3.1, 0.24, 8.1], "600 to 650": [5.0, 0.189, 2.0, 0.19, 5.2], "650 to 700": [4.6, 0.16, 1.4, 0.16, 6.0], "700 to 750": [3.3, 0.113, 0.6, 0.1, 3.3], "750 to 800": [2.1, 0.077, 0.2, 0.07, 2.5], "800 to 850": [1.4, 0.062, 0.1, 0.04, 2.6], "850 to 900": [0.2, 0.022, 0.0, 0.02, 0.4], "900 to 950": [0.2, 0.012, 0.0, 0.02, 0.5]}}, "dielectric_response": {"method": "Perturbation theory in r²SCAN+rVV10 by our DFT code, on a shifted 2×2×2 mesh, with the ions' part from the harmonic modes at Γ. One soft mode can dominate that part in a cell, so these are medians over every cell.", "known_error": "These weren't themselves checked against measurements. In 356 oxide cells both constants were a median 2% above those of a method in VASP, whose static constant erred by about 25% against measured oxides. That one was 1.6 to 1.8 times too high for five of nine films with much La or Zr, and only 0.4 to 0.6 of the four highest measured constants, those of Nb₂O₅, SrTa₂O₆, LaLuO₃ and a bismuth borate.", "electronic_dielectric_constant": 4.12, "static_dielectric_constant": 15.4, "mean_born_charges_e": {"Al": 2.86, "In": 3.27, "O": -2.07, "Sn": 4.0, "Zn": 2.18}}, "run_times": ["r²SCAN+rVV10 relaxation, perturbation theory with a field and Allen–Feldman sums in our DFT code, 6 runs (99 to 104 atoms): 514 to 680 s each on 16 vCPUs (AMD EPYC)."]}